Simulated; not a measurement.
{"series": "Knocking atoms off Si₀.₅Ge₀.₅(100)-(2×1), with one H on each dimer atom, then modified (added HF: 3 in the cell, or 2.4 per nm²), along the normal", "what_changes": "the kicked atoms", "about": "These values are gathered from the members' own records, and the series may have further members that aren't given here. A pair of members is compared in the methods that have both. The methods disagree on it if two put it in opposite orders, each by more than any stated margin, and it's otherwise too close to tell if one is within that margin. Signs are counted likewise. A percentage is null where the mean size is within the margin. Agreement between methods doesn't show that they're right.", "quantities": [{"quantity": "the least kick that takes it off, in eV", "methods_and_checks": ["Molecular dynamics in r²SCAN in VASP, on few k-points, with each threshold found to within 3%. Where surfaces are compared, each has one site, chosen for its few bonds to the host, and beside a foreign atom if any is. It needn't be the easiest site. A group's atoms all get the same velocity, and the threshold for a recoil of just one of them could be quite different. A sample was searched again in other functionals. Three thresholds in r²SCAN were checked against electron-beam damage. A threshold's largest part is the energy to free an atom, which was checked by 24 elements' cohesive energies, without zero-point or spin–orbit terms. In r²SCAN those are a mean of 0.36 eV (6%) off, and the differences between elements 0.51 eV (25%), of which 94% have the right sign. The three thresholds meet the marks that were set beforehand, and those differences miss theirs, of 20%. Neither check has a surface of this sort, so it's unchecked."], "members": [{"member": "F from atom 81, with 1 bond to Si", "note": "F₃Si leaves. Its own record lists doubts.", "r²SCAN": 5.33}, {"member": "GeH₂ from atom 77, with 2 bonds to Ge and Si", "r²SCAN": 5.49}, {"member": "H from atom 79, with 1 bond to Ge", "r²SCAN": 3.26}, {"member": "Si from atom 65, with 4 bonds to F and Ge", "note": "SiF₃ leaves.", "r²SCAN": 6.62}, {"member": "SiF₃ from atom 65, with 1 bond to Ge", "r²SCAN": 4.0}, {"member": "SiH₂ from atom 64, with 2 bonds to Ge", "r²SCAN": 5.08}]}, {"quantity": "the frozen removal energy, in eV", "methods_and_checks": ["In VASP, on few k-points. The energy to take the kicked atoms far away with every atom frozen, theirs and the slab's, as single points on the r²SCAN structure. The slab and the free atoms are each neutral, and each the lowest that a few starting spins led to. The other methods start from r²SCAN's electronic states, and only rVV10 has long-range dispersion. Nothing relaxes, so it's more than a desorption energy. It can't be measured."], "members": [{"member": "F from atom 81, with 1 bond to Si", "note": "Its own record lists doubts.", "r²SCAN": 6.7, "r²SCAN+rVV10": 6.74, "PBEsol": 7.0, "RPBE": 6.38, "HSE06": 6.58}, {"member": "GeH₂ from atom 77, with 2 bonds to Ge and Si", "r²SCAN": 4.42, "r²SCAN+rVV10": 4.61, "PBEsol": 4.4, "RPBE": 3.62, "HSE06": 4.4}, {"member": "H from atom 79, with 1 bond to Ge", "r²SCAN": 3.19, "r²SCAN+rVV10": 3.2, "PBEsol": 3.19, "RPBE": 2.97, "HSE06": 3.17}, {"member": "Si from atom 65, with 4 bonds to F and Ge", "r²SCAN": 17.46, "r²SCAN+rVV10": 17.58, "PBEsol": 17.36, "RPBE": 15.68, "HSE06": 17.58}, {"member": "SiF₃ from atom 65, with 1 bond to Ge", "r²SCAN": 2.96, "r²SCAN+rVV10": 3.12, "PBEsol": 3.0, "RPBE": 2.55, "HSE06": 2.95}, {"member": "SiH₂ from atom 64, with 2 bonds to Ge", "r²SCAN": 4.76, "r²SCAN+rVV10": 4.96, "PBEsol": 4.7, "RPBE": 3.92, "HSE06": 4.72}], "agreement": {"margin": 0.1, "all methods": {"on_each_member's_sign": {"agree": 6, "disagree": 0}, "on_each_pair's_order": {"agree": 14, "disagree": 0, "too_close_to_tell": 1}}, "r²SCAN+rVV10 against r²SCAN": {"on_each_member's_sign": {"agree": 6, "disagree": 0}, "on_each_pair's_order": {"agree": 14, "disagree": 0, "too_close_to_tell": 1}, "mean_difference": 0.12, "mean_absolute_difference_as_percent_of_the_mean_size": 1.8, "mean_absolute_difference_in_changes_between_members_as_percent_of_their_mean_size": 1.7}, "PBEsol against r²SCAN": {"on_each_member's_sign": {"agree": 6, "disagree": 0}, "on_each_pair's_order": {"agree": 15, "disagree": 0}, "mean_difference": 0.0267, "mean_absolute_difference_as_percent_of_the_mean_size": 1.3, "mean_absolute_difference_in_changes_between_members_as_percent_of_their_mean_size": 2.8}, "RPBE against r²SCAN": {"on_each_member's_sign": {"agree": 6, "disagree": 0}, "on_each_pair's_order": {"agree": 15, "disagree": 0}, "mean_difference": -0.728, "mean_absolute_difference_as_percent_of_the_mean_size": 11.1, "mean_absolute_difference_in_changes_between_members_as_percent_of_their_mean_size": 11.7}, "HSE06 against r²SCAN": {"on_each_member's_sign": {"agree": 6, "disagree": 0}, "on_each_pair's_order": {"agree": 15, "disagree": 0}, "mean_difference": -0.015, "mean_absolute_difference_as_percent_of_the_mean_size": 0.8, "mean_absolute_difference_in_changes_between_members_as_percent_of_their_mean_size": 1.5}}}]}